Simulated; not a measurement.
{"material": "amorphous W₅₀B₄₀N₁₀", "nominal_atomic_percent": {"B": 40.0, "N": 10.0, "W": 50.0}, "how_its_cells_were_made": "The learned potential PET-MAD-S 1.6 cooled 6 melts of about 100 atoms (starting temperature 4100 to 4500 K) at 110 to 120 K/ps, with its pressure corrected to DFT's, to 45% of their starting temperature, and then to 300 K in a few ps. VASP, in r²SCAN at one k-point, without spin, then relaxed each glass's atoms and volume at 0 K. Springs keep nitrogen atoms from pairing while a cell is hot, so a real melt might lose that nitrogen as gas. So fast a quench leaves more disorder than a real glass has, and the composition may really crystallise or unmix.", "cell": "Number 6 of 6. One cell's values scatter about the glass's.", "atoms_in_the_cell": {"B": 40, "N": 10, "W": 50}, "structure": {"method": "A learned potential's quench, relaxed in r²SCAN by VASP.", "cubic_cell_side_angstrom": 10.507, "positions_angstrom": {"B": [[9.44, 8.8, 0.6], [1.63, 3.08, 5.61], [3.19, 3.42, 6.22], [1.67, 6.18, 10.06], [5.91, 7.85, 2.6], [1.84, 10.35, 1.07], [0.64, 1.78, 6.19], [4.74, 5.02, 8.59], [9.19, 10.28, 6.38], [0.95, 8.16, 6.25], [7.16, 3.78, 2.63], [9.18, 2.61, 10.35], [3.09, 6.36, 3.04], [6.98, 9.78, 5.43], [0.29, 4.35, 7.57], [9.55, 6.36, 9.4], [1.22, 3.76, 2.4], [5.5, 7.42, 6.22], [2.9, 1.24, 0.54], [9.43, 5.23, 8.0], [3.32, 0.73, 7.54], [7.46, 5.2, 1.55], [3.58, 9.8, 4.02], [1.63, 0.61, 7.03], [7.32, 6.9, 2.33], [3.59, 4.01, 7.77], [6.03, 3.9, 8.84], [8.58, 0.29, 8.03], [5.5, 1.59, 5.19], [0.25, 2.1, 9.48], [7.15, 3.39, 7.58], [9.58, 1.39, 5.63], [3.84, 7.89, 6.37], [2.55, 7.36, 9.19], [0.57, 4.71, 3.86], [7.09, 0.17, 0.11], [1.9, 2.67, 10.06], [9.14, 7.06, 7.77], [0.11, 7.97, 1.81], [3.3, 8.79, 9.9]], "N": [[4.75, 6.11, 9.6], [5.82, 9.51, 8.1], [6.87, 7.55, 8.91], [0.89, 8.19, 4.69], [4.91, 4.5, 4.48], [2.35, 5.88, 6.77], [9.78, 4.03, 4.09], [4.39, 4.98, 1.19], [7.62, 5.7, 5.58], [5.99, 9.77, 0.35]], "W": [[4.95, 9.93, 6.33], [4.36, 7.8, 4.24], [1.0, 8.49, 10.41], [6.93, 5.9, 7.43], [4.18, 5.49, 6.21], [5.09, 2.24, 7.2], [8.57, 10.31, 4.07], [1.79, 0.43, 9.36], [4.5, 9.16, 1.57], [5.24, 1.2, 1.11], [0.87, 6.56, 7.92], [7.44, 1.23, 6.42], [0.27, 4.44, 9.86], [3.18, 1.32, 5.36], [9.15, 6.59, 1.0], [1.73, 2.74, 7.8], [3.15, 3.39, 1.35], [1.21, 5.96, 1.87], [8.31, 2.59, 4.18], [2.82, 4.03, 4.01], [8.04, 4.56, 9.76], [0.48, 2.18, 3.94], [10.4, 10.18, 2.21], [5.92, 3.78, 0.77], [1.83, 6.42, 4.96], [7.51, 8.75, 7.33], [0.66, 10.16, 5.26], [0.58, 1.96, 1.15], [6.47, 6.78, 0.07], [4.77, 7.72, 8.35], [9.74, 7.75, 3.68], [7.6, 9.1, 1.69], [10.11, 9.05, 7.89], [7.08, 7.76, 4.59], [9.33, 2.71, 7.89], [5.75, 10.46, 3.68], [9.46, 3.94, 1.89], [6.55, 3.87, 5.5], [7.09, 1.93, 9.32], [4.64, 10.48, 9.3], [2.42, 9.03, 7.67], [5.39, 5.58, 2.85], [7.99, 1.51, 1.79], [8.26, 5.47, 3.77], [2.02, 8.51, 2.9], [4.06, 2.66, 9.48], [9.39, 0.25, 10.05], [5.21, 2.67, 3.29], [2.8, 0.86, 2.76], [3.52, 6.75, 0.65]]}}, "density": {"method": "The volume that VASP's r²SCAN gave after the learned potential's quench.", "known_error": "Against 31 measured amorphous metals it was 3% high on average, and its root-mean-square error in a change was 9%.", "g_per_cm3": 14.0}, "resistivity": {"method": "Calculated by the Kubo–Greenwood formula, in r²SCAN without spin, by our plane-wave PAW DFT code, at 500 eV on a shifted 3×3×3 mesh. The formula's delta function is broadened to a half-width of 0.1 eV at 1/e of its height. The conductivity is averaged over the axes. The structure is VASP's relaxed one, with no thermal motion, so the temperature enters only by the Fermi function. Spin–orbit coupling, localisation beyond the cell, and a real sample's impurities, voids and surfaces are left out.", "known_error": "It narrowly missed our bar on 93 measured amorphous metals with under 40% of Mn, Fe and Co. It was about 10% low on average, and the root-mean-square error of the logarithm was 26% (32% among films), against 53% for one constant. By a split made afterwards, the 71 that are based on transition metals give 21% against 28%, with 83% of clearly different pairs in the right order, where our bar is 85%. All ten that measure over 300 µΩ cm came out at 0.4 to 0.7 of that. Only one of the 93 held nitrogen, and none was a boride or phosphide of an early transition metal.", "cautions": ["Some of these results are doubtful; see the notes after them."], "at_300_k_microohm_cm": 205.0, "at_other_broadenings_microohm_cm": {"0.05 eV": 253.0, "0.2 eV": 196.0, "0.4 eV": 185.0}, "notes_on_the_results": {"cautions": ["In this cell, the program found no broadening at which the conductivity is level at 300 K.", "Halving or doubling the broadening changes it by over a fifth, so it isn't converged.", "The ten checked alloys that were calculated at over 200 µΩ cm came out at 0.5 to 1.4 of their measured values, and mostly too low."]}}, "density_of_states": {"method": "Our sums over the same levels, in r²SCAN without spin, by our plane-wave PAW DFT code, each broadened by exp(−x²/s²) with s = 0.15 eV, and counting both spins.", "known_error": "It wasn't checked against measurements. A measured Sommerfeld coefficient is larger than the bare one, by the electrons' coupling to vibrations and spins.", "at_the_fermi_level_per_ev_and_atom": 0.36}, "run_times": ["r²SCAN ground state and Kubo–Greenwood sums in our DFT code (100 atoms): 98 s on 16 vCPUs (AMD EPYC)."]}